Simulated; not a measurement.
{"formula": "Lu0.625Sc0.375VO4", "space_group": "I4_1/amd", "property": "random alloy", "of": {"alloy": "Lu1-xScxVO4", "x": 0.375}, "method": {"name": "r²SCAN on a special quasirandom cell of 96 atoms, at 0 K and without the entropy of mixing; the gap is HSE06's without spin–orbit coupling, self-consistent on one k-point, plus what a dense mesh adds in the end members, and with degenerate band edges averaged", "program": "The DFT code, and icet 4.0 for the arrangement", "known_error": "In our tests on 35 oxides of early transition metals to which it gave over 4 eV, HSE06's gap was always wider than the measured one, mostly an edge of absorption, by 1.0 eV on average; in 15 alloys, mostly of tetrahedral semiconductors, its bowing was 0.2 eV off on average."}, "notes": ["In our tests two codes' mixing energies differed by up to 1.3 meV per atom, which here would be 0.03 eV in the interaction parameter.", "The distances are means over each shared site's 8 nearest atoms.", "The formation energy is relative to hcp Lu (ferromagnetic in r²SCAN, unlike the real metal; the moments lower that metal by about 25 meV per Lu atom), hcp Sc (ferromagnetic in r²SCAN, unlike the real metal; the moments lower that metal by about 40 meV per Sc atom), bcc V and O₂ molecules."], "structure": {"origin_choice": 2, "cell": {"a": 6.931, "c": 6.177}, "sites": [[{"Lu": 0.625, "Sc": 0.375}, "4a", 0, 0.75, 0.125], ["V", "4b", 0, 0.25, 0.375], ["O", "16h", 0, 0.061, 0.1986]], "relaxed_in": "r²SCAN", "starting_structure": "one between the relaxed LuVO4 and ScVO4, both begun in the structure of LuVO4, which is a measured one from the Crystallography Open Database"}, "values": {"band_gap_eV": 4.34, "band_gap_with_spin_orbit_eV": 4.34, "gap_type": "direct", "valence_top_at": "Γ", "conduction_bottom_at": "Γ", "bowing_at_this_x_eV": 0.09, "end_members_gaps_in_this_structure_eV": {"LuVO4": 4.48, "ScVO4": 4.16}, "mixing_energy_meV_per_atom": 4.2, "interaction_parameter_eV_per_shared_site": 0.108, "formation_energy_eV_per_atom": -3.203, "density_g_per_cm3": 5.4, "volume_Å3_per_atom": 12.36, "volume_above_vegards_law_percent": 0.1, "mean_nearest_neighbour_distances_Å": {"Lu–O": 2.32, "Sc–O": 2.26}}, "ground_state": {"method": "r²SCAN", "program": "dft", "energy_above_hull_meV_per_atom": 4}, "notes_on_the_results": {"notes": ["The structure is the supercell's average, in LuVO4's symmetry, and the atoms lie up to 0.09 Å from its sites. A learned potential took the relaxation's first steps, and DFT finished it."]}, "run_times": {"this_property": ["r²SCAN single point, 2 runs (12 atoms): 7 s (4×4×4 k-mesh, spin-polarised) and 7 s (256 k-points) on 4 vCPUs.", "r²SCAN relaxation (12 atoms, 4×4×4 k-mesh, 5 steps): 8 s on 4 vCPUs (AMD EPYC 9R45).", "r²SCAN single point with band energies, 2 runs (12 atoms, 4×4×4 k-mesh): 4 s (bands at 4 k-points) and 6 s (bands at 60 k-points) on 4 vCPUs (AMD EPYC).", "The learned potential PET-OMat, first guess at the structure, which DFT may not use (12 atoms): 9 s on 4 vCPUs (AMD EPYC).", "r²SCAN single point, 4 runs (12 atoms): from 6 s (4×4×4 k-mesh) to 10 s (256 k-points) on 4 vCPUs (AMD EPYC), summing to 31 s.", "r²SCAN relaxation (12 atoms, 4×4×4 k-mesh, 6 steps): 9 s on 4 vCPUs (AMD EPYC).", "r²SCAN relaxation (96 atoms, 2×2×2 k-mesh, 4 steps): 51 s on 16 vCPUs (AMD EPYC).", "r²SCAN single point with band energies, 5 runs: from 5 s (12 atoms, 2×2×2 k-mesh, bands at 1 k-point) to 38 s (96 atoms, 1 k-point, bands at 1 k-point) on 4 vCPUs (AMD EPYC), summing to 65 s.", "The learned potential PET-MAD, relaxations of the shaken end members, with the choice of their supercell (96 atoms): 54 s on 4 vCPUs (AMD EPYC).", "HSE06 single point with band energies, 4 runs (12 atoms, bands at 1 k-point): from 7 s (32 k-points) to 12 s (2×2×2 k-mesh) on 16 vCPUs (AMD EPYC), summing to 39 s.", "icet and the learned potential PET-MAD, search for a special quasirandom structure, and its relaxation to start DFT from (96 atoms): 40 s on 4 vCPUs (AMD EPYC).", "r²SCAN+SOC single point with band energies, 2 runs (12 atoms, 2×2×2 k-mesh, bands at 1 k-point): 7 to 8 s each on 4 vCPUs (AMD EPYC).", "HSE06 single point with unfolded bands (96 atoms, 1 k-point, bands at 1 k-point): 10 min on 16 vCPUs (AMD EPYC).", "Together these used 3.4 vCPU-hours.", "Its runs, timed or not, include those on its pure end members."]}}